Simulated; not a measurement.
{"series": "The ions of RhHFₙ, in the gas", "what_changes": "the number of F ligands, n", "about": "These values are gathered from the members' own records, and the series may have further members that aren't given here. A pair of members is compared in the methods that have both. The methods disagree on it if two put it in opposite orders, each by more than any stated margin, and it's otherwise too close to tell if one is within that margin. Signs are counted likewise. A percentage is null where the mean size is within the margin. Agreement between methods doesn't show that they're right.", "quantities": [{"quantity": "the vertical ionisation energy, in eV", "methods_and_checks": ["Single points in PySCF, in a triple-zeta basis with diffuse functions (quadruple zeta for CCSD(T)), on ωB97X-D3(BJ) structures, with a shared spin–orbit shift and, unless the value is vertical, zero-point energy. A member may never have been made. The check that follows covers only the members that are marked as within it. On 24 measured vertical ionisation energies of transition metals' compounds (d⁰ and d¹⁰ halides and oxides, metallocenes and two carbonyls), ωB97M-V is off by a mean of 0.22 eV (2.3%), which passes the limit of 5% that was set beforehand, as do its trends."], "members": [{"member": "RhH", "note": "In the reference determinant of B2GP-PLYP-D3(BJ), RhH⁺ at the neutral's structure is a mixture of spins (⟨S²⟩ is 0.98, against 0.75 for a pure doublet), which makes B2GP-PLYP-D3(BJ) less sure.", "ωB97M-V": 8.29, "PBE0-D3(BJ)": 8.56, "r²SCAN-D4": 8.7, "B2GP-PLYP-D3(BJ)": 8.55, "CCSD(T)": 8.4}, {"member": "RhHF2", "ωB97M-V": 10.95, "PBE0-D3(BJ)": 10.73, "r²SCAN-D4": 10.44, "B2GP-PLYP-D3(BJ)": 10.78, "CCSD(T)": 10.84}], "agreement": {"margin": 0.05, "all methods": {"on_each_member's_sign": {"agree": 2, "disagree": 0}, "on_each_pair's_order": {"agree": 1, "disagree": 0}}, "PBE0-D3(BJ) against ωB97M-V": {"on_each_member's_sign": {"agree": 2, "disagree": 0}, "on_each_pair's_order": {"agree": 1, "disagree": 0}, "mean_difference": 0.025, "mean_absolute_difference_as_percent_of_the_mean_size": 2.5, "mean_absolute_difference_in_changes_between_members_as_percent_of_their_mean_size": 18.4}, "r²SCAN-D4 against ωB97M-V": {"on_each_member's_sign": {"agree": 2, "disagree": 0}, "on_each_pair's_order": {"agree": 1, "disagree": 0}, "mean_difference": -0.05, "mean_absolute_difference_as_percent_of_the_mean_size": 4.8, "mean_absolute_difference_in_changes_between_members_as_percent_of_their_mean_size": 34.6}, "B2GP-PLYP-D3(BJ) against ωB97M-V": {"on_each_member's_sign": {"agree": 2, "disagree": 0}, "on_each_pair's_order": {"agree": 1, "disagree": 0}, "mean_difference": 0.045, "mean_absolute_difference_as_percent_of_the_mean_size": 2.2, "mean_absolute_difference_in_changes_between_members_as_percent_of_their_mean_size": 16.2}, "CCSD(T) against ωB97M-V": {"on_each_member's_sign": {"agree": 2, "disagree": 0}, "on_each_pair's_order": {"agree": 1, "disagree": 0}, "mean_difference": 0.0, "mean_absolute_difference_as_percent_of_the_mean_size": 1.1, "mean_absolute_difference_in_changes_between_members_as_percent_of_their_mean_size": 8.3}}}, {"quantity": "the adiabatic ionisation energy, in eV", "methods_and_checks": ["Single points in PySCF, in a triple-zeta basis with diffuse functions (quadruple zeta for CCSD(T)), on ωB97X-D3(BJ) structures, with a shared spin–orbit shift and, unless the value is vertical, zero-point energy. A member may never have been made. Each ion has the lowest form that any start reached. Other isomers weren't searched for, and may lie lower. The check that follows covers only the members that are marked as within it. On 23 measured adiabatic ionisation energies of transition metals' compounds (small oxides, carbonyls, Cp compounds and three monofluorides), ωB97M-V is off by a mean of 0.22 eV (2.9%), which passes the limit of 5% that was set beforehand, as do its trends."], "members": [{"member": "RhH", "ωB97M-V": 8.26, "PBE0-D3(BJ)": 8.54, "r²SCAN-D4": 8.69, "B2GP-PLYP-D3(BJ)": 8.47, "CCSD(T)": 8.39}, {"member": "RhHF2", "ωB97M-V": 10.78, "PBE0-D3(BJ)": 10.56, "r²SCAN-D4": 10.33, "B2GP-PLYP-D3(BJ)": 10.61, "CCSD(T)": 10.68}], "agreement": {"margin": 0.05, "all methods": {"on_each_member's_sign": {"agree": 2, "disagree": 0}, "on_each_pair's_order": {"agree": 1, "disagree": 0}}, "PBE0-D3(BJ) against ωB97M-V": {"on_each_member's_sign": {"agree": 2, "disagree": 0}, "on_each_pair's_order": {"agree": 1, "disagree": 0}, "mean_difference": 0.03, "mean_absolute_difference_as_percent_of_the_mean_size": 2.6, "mean_absolute_difference_in_changes_between_members_as_percent_of_their_mean_size": 19.8}, "r²SCAN-D4 against ωB97M-V": {"on_each_member's_sign": {"agree": 2, "disagree": 0}, "on_each_pair's_order": {"agree": 1, "disagree": 0}, "mean_difference": -0.01, "mean_absolute_difference_as_percent_of_the_mean_size": 4.6, "mean_absolute_difference_in_changes_between_members_as_percent_of_their_mean_size": 34.9}, "B2GP-PLYP-D3(BJ) against ωB97M-V": {"on_each_member's_sign": {"agree": 2, "disagree": 0}, "on_each_pair's_order": {"agree": 1, "disagree": 0}, "mean_difference": 0.02, "mean_absolute_difference_as_percent_of_the_mean_size": 2.0, "mean_absolute_difference_in_changes_between_members_as_percent_of_their_mean_size": 15.1}, "CCSD(T) against ωB97M-V": {"on_each_member's_sign": {"agree": 2, "disagree": 0}, "on_each_pair's_order": {"agree": 1, "disagree": 0}, "mean_difference": 0.015, "mean_absolute_difference_as_percent_of_the_mean_size": 1.2, "mean_absolute_difference_in_changes_between_members_as_percent_of_their_mean_size": 9.1}}}, {"quantity": "the adiabatic electron affinity, in eV", "methods_and_checks": ["Single points in PySCF, in a triple-zeta basis with diffuse functions (quadruple zeta for CCSD(T)), on ωB97X-D3(BJ) structures, with a shared spin–orbit shift and, unless the value is vertical, zero-point energy. A member may never have been made. Each ion has the lowest form that any start reached. Other isomers weren't searched for, and may lie lower. The check that follows covers only the members that are marked as within it. On 36 measured adiabatic electron affinities of transition metals' compounds (mostly oxides and carbonyls, with only two halides), ωB97M-V is off by a mean of 0.20 eV (9.8%), which passes the limit of 12% that was set beforehand, as do its trends."], "members": [{"member": "RhH", "note": "In the reference determinant of CCSD(T), RhH⁻ is a mixture of spins (⟨S²⟩ is 1.13, against 0.75 for a pure doublet), which makes CCSD(T) and B2GP-PLYP-D3(BJ) less sure.", "ωB97M-V": 0.78, "PBE0-D3(BJ)": 0.8, "r²SCAN-D4": 0.91, "B2GP-PLYP-D3(BJ)": 0.62, "CCSD(T)": 0.95}, {"member": "RhHF2", "ωB97M-V": 3.0, "PBE0-D3(BJ)": 2.82, "r²SCAN-D4": 2.69, "B2GP-PLYP-D3(BJ)": 3.0, "CCSD(T)": 2.99}], "agreement": {"margin": 0.05, "all methods": {"on_each_member's_sign": {"agree": 2, "disagree": 0}, "on_each_pair's_order": {"agree": 1, "disagree": 0}}, "PBE0-D3(BJ) against ωB97M-V": {"on_each_member's_sign": {"agree": 2, "disagree": 0}, "on_each_pair's_order": {"agree": 1, "disagree": 0}, "mean_difference": -0.08, "mean_absolute_difference_as_percent_of_the_mean_size": 5.3, "mean_absolute_difference_in_changes_between_members_as_percent_of_their_mean_size": 9.0}, "r²SCAN-D4 against ωB97M-V": {"on_each_member's_sign": {"agree": 2, "disagree": 0}, "on_each_pair's_order": {"agree": 1, "disagree": 0}, "mean_difference": -0.09, "mean_absolute_difference_as_percent_of_the_mean_size": 11.6, "mean_absolute_difference_in_changes_between_members_as_percent_of_their_mean_size": 19.8}, "B2GP-PLYP-D3(BJ) against ωB97M-V": {"on_each_member's_sign": {"agree": 2, "disagree": 0}, "on_each_pair's_order": {"agree": 1, "disagree": 0}, "mean_difference": -0.08, "mean_absolute_difference_as_percent_of_the_mean_size": 4.2, "mean_absolute_difference_in_changes_between_members_as_percent_of_their_mean_size": 7.2}, "CCSD(T) against ωB97M-V": {"on_each_member's_sign": {"agree": 2, "disagree": 0}, "on_each_pair's_order": {"agree": 1, "disagree": 0}, "mean_difference": 0.08, "mean_absolute_difference_as_percent_of_the_mean_size": 4.8, "mean_absolute_difference_in_changes_between_members_as_percent_of_their_mean_size": 8.1}}}, {"quantity": "the peak of the total cross section for ionisation by electrons, in Å²", "methods_and_checks": ["The binary-encounter-Bethe (BEB) model, on PySCF's Hartree–Fock orbitals with its threshold moved to DFT's ionisation energy, or on G₀W₀'s levels from ωB97X-D3(BJ). Both have core potentials beyond Ne. On 1 measured peak cross section of a transition metal's compound, BEB on Hartree–Fock's levels is off by 0.30 Å² (2.0%), but that is too few to judge."], "members": [{"member": "RhH", "BEB on Hartree–Fock's levels": 6.45, "BEB on G₀W₀'s levels": 7.79}, {"member": "RhHF2", "BEB on Hartree–Fock's levels": 6.54, "BEB on G₀W₀'s levels": 8.13}], "agreement": {"BEB on G₀W₀'s levels against BEB on Hartree–Fock's levels": {"on_each_member's_sign": {"agree": 2, "disagree": 0}, "on_each_pair's_order": {"agree": 1, "disagree": 0}, "mean_difference": 1.47, "mean_absolute_difference_as_percent_of_the_mean_size": 22.6, "mean_absolute_difference_in_changes_between_members_as_percent_of_their_mean_size": 277.8}}}, {"quantity": "the mean static electronic polarisability, in Å³", "methods_and_checks": ["ωB97M-V without its VV10 term, in PySCF, with all electrons in x2c-TZVPPall and diffuse functions. The polarisability is the electronic part alone, from the dipole in small static fields. The check that follows covers only the members that are marked as within it. On 16 measured polarisabilities (of hydrides, halides, three metallocenes and OsO4), ωB97M-V is off by a mean of 0.31 Å³ (3.6%), which passes the limit of 6% that was set beforehand, as do its trends."], "members": [{"member": "RhH", "ωB97M-V": 5.98}, {"member": "RhHF2", "ωB97M-V": 5.2}]}]}